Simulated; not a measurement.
{"formula": "Gd2MgCoO6", "space_group": "R-3", "property": "refractive index and optical absorption", "method": {"name": "r²SCAN+U by independent particles, moved to HSE06's gap, without excitons, local fields, phonons or spin–orbit coupling", "program": "dft", "known_error": "We have no test on magnets, and in our tests on 54 other crystals with direct gaps over 1.2 eV, it missed the refractive index measured below the gap by 3% on average."}, "notes": ["In a magnet one shift for all transitions is crude, and those within an ion's own shell, which colour many such crystals, are missing. r²SCAN+U misplaces the f levels of Gd, so the transitions from or to them are unreliable.", "The onsets share the error of HSE06's gap. In our tests on 44 magnetic insulators of 3d metals, HSE06 missed the measured gap, mostly an edge of absorption, by 0.7 eV on average, and was usually too wide.", "The remaining notes are on the crystal's structure and ground state.", "In our tests on oxides, the gap in r²SCAN with a U missed measured ones by 0.5 eV on average, and was about as often too wide as too narrow.", "r²SCAN+U can choose the wrong magnetic order, or give one to a crystal that really has none."], "structure": {"cell": {"a": 5.427, "c": 12.736}, "sites": [["Gd", "6c", 0, 0, 0.2543], ["Mg", "3a", 0, 0, 0], ["Co", "3b", 0, 0, 0.5], ["O", "18f", 0.0183, 0.4289, 0.2492]], "relaxed_in": "r²SCAN+U (U = 2.3 eV on Co)", "starting_structure": "a calculated one from the Alexandria database"}, "values": {"refractive_index_at_long_wavelengths": 2.33, "electronic_permittivity": 5.45, "refractive_index_at_589_nm": 2.48, "refractive_index_at_589_nm_by_polarisation": {"across c": 2.49, "along c": 2.47}, "birefringence_at_long_wavelengths": 0.036, "birefringence_at_589_nm": 0.02, "abbe_number": 9.6, "onset_of_direct_absorption_at_1_per_μm_eV": 2.83, "onset_above_band_gap_eV": 0.08, "onset_of_direct_absorption_at_10_per_μm_eV": 3.13, "direct_absorption_at_589_nm_per_μm": 0, "efficiency_of_an_ideal_solar_cell_0.5_μm_thick_by_direct_absorption_percent": 6.7}, "ground_state": {"method": "r²SCAN+U", "program": "dft", "energy_above_hull_meV_per_atom": 29, "magnetic_order": "antiferromagnetic"}, "notes_on_the_results": {"notes": ["Every transition is moved up by 0.95 eV, which makes the least direct gap 2.75 eV, as in HSE06. That is also its band gap.", "The transition across r²SCAN+U's least direct gap is weak: its Kane energy 2|p|²/m is 0.10 eV, as a mean over polarisations (0.00 across c and 0.31 along c). The first transition at that point whose mean Kane energy is 1 eV or more lies 1.79 eV higher.", "Some polarisation reaches 1 per μm at 2.77 eV, and at 2.99 eV all of them do, a spread of 0.22 eV. By axis, it is first reached at 2.99 eV across c and 2.77 eV along c.", "Up to 10 eV, the mean ε₂, smoothed by 0.1 eV, has 5 peaks, of which the lowest in energy and the most prominent are 5.5 at 3.8 eV, 6.1 at 4.5 eV, 3.2 at 6.6 eV and 5.7 at 9.2 eV.", "Sunlight (AM1.5G) offers 3.5 mA/cm² above the band gap of 2.75 eV, of which a film 500 nm thick on a mirror, with no reflection at its front, absorbs 3.0. With only the radiative loss of a perfect absorber with that gap, a film's efficiency would be 6.7%."]}, "run_times": {"this_property": ["HSE06 single point (20 atoms, 32 k-points, spin-polarised): 29 s on 16 vCPUs (Intel Xeon).", "r²SCAN+U single point with independent-particle optics (20 atoms, 242 k-points, 121-point k-mesh for the optics, 209 bands, k·p interpolation between the k-points, spin-polarised): 90 s on 16 vCPUs (Intel Xeon).", "r²SCAN+U single point with independent-particle optics (20 atoms, 242 k-points, 1 k-point for the optics, 85 empty bands, spin-polarised): 57 s on 16 vCPUs (Intel Xeon).", "Together these used 47 vCPU-minutes."]}}